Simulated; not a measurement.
{"formula": "MnNi", "space_group": "Pm-3m", "property": "phonon spectrum", "method": {"name": "harmonic phonons by finite displacements in r²SCAN", "program": "The DFT code for the forces and phonopy 4.13 for the interpolation, with our own scripts for the force constants and sums", "known_error": "In our tests on crystals that r²SCAN makes magnetic metals, the highest optical frequency at Γ, without any longitudinal shift, was typically 4% from the measured one and at worst 19% (12 crystals), but it gave a stable ferromagnet (hcp Co) a large imaginary mode in two programs."}, "notes": ["The force constants are from frozen waves at 10 distinct wavevectors, on a superlattice that is at least 11 Å across.", "The electrons are smeared by 0.15 eV, which weakens any anomaly that comes from the Fermi surface.", "The sums over the modes are given whether or not the crystal survives to each temperature, and leave out anharmonicity, thermal expansion, the electrons' part and the spins' part.", "The k-points can move a metal's low modes far: in our tests a denser mesh raised one by half in one metal, and made a large imaginary one real in another.", "An instability that the Fermi surface causes between the calculated wavevectors could be missed, as could a weak one to a uniform strain.", "The Debye temperature is that of a Debye spectrum with the same mean frequency, and can lie far from the usual one, which rests on the sound waves.", "The dispersion's lines are in the reciprocal axes of the conventional cell, and run from Γ up to the wave that doubles the primitive cell. A point with * is interpolated, which is least sure for the lowest branches, and can make a real mode imaginary.", "The remaining notes are on the crystal's structure and ground state.", "r²SCAN can give a metal moments that are too large, or that the real one lacks, and can choose the wrong order.", "r²SCAN's large moments on Mn made several metals' volumes over 5% too large in our tests."], "structure": {"cell": {"a": 2.921}, "sites": [["Mn", "1a", 0, 0, 0], ["Ni", "1b", 0.5, 0.5, 0.5]], "relaxed_in": "r²SCAN", "starting_structure": "a calculated one from the Materials Project"}, "values": {"has_imaginary_modes": false, "highest_frequency_cm-1": 287, "optical_frequencies_at_gamma_cm-1": [262, 262, 262], "frequencies_at_zone_boundary_cm-1": {"M": [143, 143, 183, 215, 287, 287], "X": [192, 192, 204, 205, 205, 266], "R": [216, 216, 216, 243, 243, 243]}, "dispersion_cm-1": {"(ζ, 0, 0)": {"ζ = 0": [0, 0, 0, 262, 262, 262], "ζ = 1/8*": [58, 58, 74, 258, 258, 264], "ζ = 1/4": [112, 112, 138, 246, 246, 267], "ζ = 3/8*": [160, 160, 185, 227, 227, 268], "ζ = 1/2": [192, 192, 204, 205, 205, 266]}, "(ζ, ζ, 0)": {"ζ = 0": [0, 0, 0, 262, 262, 262], "ζ = 1/8*": [54, 80, 118, 254, 255, 264], "ζ = 1/4": [100, 144, 201, 235, 236, 271], "ζ = 3/8*": [132, 170, 180, 217, 273, 282], "ζ = 1/2": [143, 143, 183, 215, 287, 287]}, "(ζ, ζ, ζ)": {"ζ = 0": [0, 0, 0, 262, 262, 262], "ζ = 1/8*": [79, 79, 146, 247, 260, 260], "ζ = 1/4": [148, 148, 196, 242, 256, 256], "ζ = 3/8*": [183, 195, 195, 250, 250, 261], "ζ = 1/2": [216, 216, 216, 243, 243, 243]}}, "density_of_states": {"bin_width_cm-1": 20, "percent_of_modes": [0, 0, 0, 1, 2, 3, 5, 10, 11, 13, 12, 11, 11, 19, 3]}, "mean_frequency_cm-1": 207, "mean_frequency_by_element_cm-1": {"Mn": 216, "Ni": 198}, "debye_temperature_of_the_mean_frequency_K": 396, "widest_gap_cm-1": 0, "zero_point_energy_meV_per_atom": 38.4, "vibrational_free_energy_meV_per_atom": {"50 K": 38, "100 K": 36, "200 K": 23, "298 K": 0, "600 K": -113, "1000 K": -323}, "vibrational_entropy_J_per_K_mol_atoms": {"50 K": 1.1, "100 K": 6.5, "200 K": 18.3, "298 K": 27.1, "600 K": 43.7, "1000 K": 56.3}, "isochoric_heat_capacity_J_per_K_mol_atoms": {"50 K": 3.4, "100 K": 12.7, "200 K": 20.7, "298 K": 22.9, "600 K": 24.4, "1000 K": 24.7}, "isochoric_specific_heat_at_298_K_J_per_g_K": 0.403, "mean_on_site_force_constant_N_per_m": {"Mn": 160, "Ni": 144}, "rms_displacement_along_one_axis_at_298_K_Å": {"Mn": 0.066, "Ni": 0.068}, "rms_displacement_along_one_axis_at_0_K_Å": {"Mn": 0.04, "Ni": 0.04}}, "measured": ["Measured on NiMn (L1_0, P4/mmm): Debye temperature 422 K (calorimetric, low-temperature specific heat)."], "ground_state": {"method": "r²SCAN", "program": "dft", "energy_above_hull_meV_per_atom": 0, "magnetic_order": "ferromagnetic"}, "notes_on_the_results": {"notes": ["The zone's boundary is listed only where a wave doubles the cell. The softest mode there has 63% of its kinetic energy on Ni and 37% on Mn. Ni moves furthest.", "The spectrum has no gap wider than 6 cm⁻¹.", "The forces are those of its calculated ferromagnetic order at 0 K."]}, "run_times": {"this_property": ["r²SCAN single point (2 atoms, 8,192 k-points, spin-polarised): 20 s on 4 vCPUs (Intel Xeon).", "r²SCAN single point, 11 runs (spin-polarised): from 87 s (2 atoms, 8,192 k-points) to 11 min (8 atoms, 2,048 k-points) on 16 vCPUs, summing to 42 min.", "phonopy, phonon spectrum and thermal properties from given force constants (2 atoms): 2 s on 4 vCPUs (AMD EPYC).", "phonopy, phonon density of states from given force constants (2 atoms): 2 s on 4 vCPUs (AMD EPYC).", "phonopy, phonon dispersion from given force constants (2 atoms): 2 s on 4 vCPUs (AMD EPYC).", "Together these used 11 vCPU-hours."]}}